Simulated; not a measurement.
{"formula": "SrMg2Ti2O7", "space_group": "Imm2", "property": "electronic permittivity and Born charges", "method": {"name": "HSE06 perturbation theory, with the ions held, on the structure from r²SCAN", "program": "dft", "known_error": "In our tests of HSE06 on 19 crystals without moments, the electronic permittivity was typically 2% from the measured one, and at worst 35% too low."}, "notes": ["The indices and the reflectance, at normal incidence, hold well below the gap and above the vibrations, and the polarisability is by Clausius and Mossotti's relation. A single permittivity is a mean over directions, and the single index and the reflectance follow from the mean electronic permittivity. The principal indices are listed lowest first, and the birefringence is their spread.", "Tensors have x along a and y in the plane of a and b, and a Born tensor is that of the atom at its site's listed position, with a row for each direction of the field. An element's sites are numbered in the structure's order.", "The remaining notes are on the crystal's structure and ground state.", "The gap in r²SCAN is typically 20 to 30% too narrow, by our tests."], "caution": "Some of these results are doubtful; see the notes after them.", "values": {"electronic_permittivity": 4.24, "refractive_index": 2.06, "principal_refractive_indices": [2.019, 2.031, 2.124], "birefringence": 0.104, "reflectance_below_the_gap": 0.12, "electronic_polarisability_Å3_per_formula_unit": 16.5, "electronic_permittivity_tensor": [[4.51, 0, 0], [0, 4.08, 0], [0, 0, 4.13]], "born_charges_e": [{"site": "Sr", "mean": 2.42, "tensor": [[2.47, 0, 0], [0, 2.23, 0], [0, 0, 2.56]]}, {"site": "Mg", "mean": 2.08, "tensor": [[1.9, 0, 0], [0, 2.38, -0.02], [0, -0.22, 1.95]]}, {"site": "Ti", "mean": 5.71, "tensor": [[6.45, 0, 0], [0, 5.35, -0.31], [0, -0.05, 5.32]]}, {"site": "O1", "mean": -2.76, "tensor": [[-1.83, 0, 0], [0, -4.75, 0], [0, 0, -1.7]]}, {"site": "O2", "mean": -2.83, "tensor": [[-5.18, 0, 0], [0, -1.78, -0.03], [0, -0.02, -1.51]]}, {"site": "O3", "mean": -2.28, "tensor": [[-1.95, 0, 0], [0, -3.04, -0.15], [0, -0.22, -1.84]]}, {"site": "O4", "mean": -2.51, "tensor": [[-1.54, 0, 0], [0, -1.65, 0.11], [0, 0.04, -4.35]]}]}, "structure": {"cell": {"a": 3.959, "b": 16.518, "c": 4.071}, "sites": [["Sr", "2a", 0, 0, 0], ["Mg", "4d", 0, 0.2502, 0.4616], ["Ti", "4d", 0, 0.3859, 1.0019], ["O", "2b", 0, 0.5, 0.9427], ["O", "4d", 0, 0.1177, 0.459], ["O", "4d", 0, 0.2671, 0.9584], ["O", "4d", 0, 0.3834, 0.4473]], "relaxed_in": "r²SCAN", "starting_structure": "a calculated one from the Alexandria database"}, "ground_state": {"method": "r²SCAN", "program": "dft", "energy_above_hull_meV_per_atom": 39, "magnetic_order": "none"}, "notes_on_the_results": {"notes": ["Those differ slightly, which adds to the error of any difference between the runs, and can by itself fail a check.", "The field's first k-mesh was too coarse, so HSE06's response is from a finer one.", "The structure's stability wasn't tested in HSE06. In r²SCAN a vibration at Γ is imaginary, at 133i cm⁻¹."]}, "run_times": {"this_property": ["HSE06 single point (12 atoms, 24 k-points): 12 s on 16 vCPUs (AMD EPYC).", "HSE06 DFPT permittivity and Born charges with their ground state (12 atoms, 24 k-points): 8.7 min on 16 vCPUs (AMD EPYC).", "HSE06 DFPT permittivity and Born charges with their ground state (12 atoms, 64 k-points, further k-points of its own for the field's response): 82 s on 16 vCPUs (AMD EPYC).", "Together these used 2.7 vCPU-hours."]}}